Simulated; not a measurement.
{"formula": "CrCoRuAl", "space_group": "F-43m", "property": "refractive index and optical absorption", "method": {"name": "r²SCAN by independent particles, moved to HSE06's gap, without excitons, local fields, phonons or spin–orbit coupling", "program": "dft", "known_error": "We have no test on magnets, and in our tests on 54 other crystals with direct gaps over 1.2 eV, it missed the refractive index measured below the gap by 3% on average."}, "notes": ["HSE06 can open a false gap in a magnetic chalcogenide, pnictide or intermetallic compound of V, Cr, Fe, Co or Ni that is really a metal, or make a real gap far too wide: in one of our tests three times the measured one.", "The onsets share the error of HSE06's gap. In our tests on 44 magnetic insulators of 3d metals, HSE06 missed the measured gap, mostly an edge of absorption, by 0.7 eV on average, and was usually too wide.", "The remaining notes are on the crystal's structure and ground state.", "r²SCAN puts the magnetic metals Cr, Fe and Co too low in energy beside many of their compounds, so one that has been made can seem unstable, most of all where that element is among its competing phases.", "r²SCAN can choose the wrong magnetic order, or give one to a crystal that really has none."], "caution": "Some of these results are doubtful; see the notes after them.", "structure": {"cell": {"a": 5.839}, "sites": [["Cr", "4a", 0, 0, 0], ["Co", "4c", 0.25, 0.25, 0.25], ["Ru", "4d", 0.75, 0.75, 0.75], ["Al", "4b", 0.5, 0.5, 0.5]], "relaxed_in": "r²SCAN", "starting_structure": "a calculated one from the Open Quantum Materials Database"}, "values": {"refractive_index_at_long_wavelengths": 6.8, "electronic_permittivity": 46.3, "refractive_index_at_589_nm": 4.59, "abbe_number": null, "onset_of_direct_absorption_at_1_per_μm_eV": 0.5, "onset_above_band_gap_eV": 0.04, "onset_of_direct_absorption_at_10_per_μm_eV": 0.75, "direct_absorption_at_589_nm_per_μm": 78, "efficiency_of_an_ideal_solar_cell_0.5_μm_thick_by_direct_absorption_percent": 12.6}, "ground_state": {"method": "r²SCAN", "program": "dft", "energy_above_hull_meV_per_atom": 63, "magnetic_order": "antiferromagnetic"}, "notes_on_the_results": {"notes": ["Every transition is moved up by 0.33 eV, which makes the least direct gap 0.50 eV, as in HSE06. The band gap in HSE06 is 0.46 eV, and without phonons nothing is absorbed between the two.", "The transition across r²SCAN's least direct gap is weak: its Kane energy 2|p|²/m is 0.11 eV, as a mean over polarisations. The first transition at that point whose mean Kane energy is 1 eV or more lies 1.89 eV higher.", "Up to 8 eV, the mean ε₂, smoothed by 0.1 eV, has peaks of 42 at 0.9 eV and 41 at 1.8 eV.", "Light of 589 nm lies above the direct gap, so the index there is the real part of a complex one, which we haven't tested and which can change fast with the wavelength. The mean index doesn't rise from 656 nm to 486, where it is 5.31 and 4.08, so it has no Abbe number.", "Sunlight (AM1.5G) offers 66.8 mA/cm² above the band gap of 0.46 eV, of which a film 500 nm thick on a mirror, with no reflection at its front, absorbs 66.6. With only the radiative loss of a perfect absorber with that gap, a film's efficiency would be 12.6%. That is as uncertain as the absorption near the edge.", "The shift exceeds the gap that it corrects, so the strength of the absorption near the edge is uncertain. Where that absorption is strong, the index is uncertain too, even at long wavelengths. In a magnet one shift for all transitions is crude, and those within an ion's own shell, which colour many such crystals, are missing. Its magnetic order, with its orbitals, has less symmetry than the given structure, and so adds to any difference between polarisations. Domains, or warmth, would average that part out.", "The order of its spins splits polarisations that the given structure makes alike, so the spread of the onsets is unsure, and the birefringence may owe something to that order.", "The remaining notes are on the crystal's structure and ground state.", "In its magnetic order, a distortion shifts atoms by up to 0.02 Å, which is averaged out in the structure that is given.", "Calculated moments can open a gap as narrow as this crystal's in one that is really a metal, as r²SCAN's do in TaSe₂, though a real gap may also be wider."]}, "run_times": {"this_property": ["HSE06 single point with band energies, 4 runs (8 atoms, 64 k-points, spin-polarised): from 20 s (bands at 4 k-points) to 24 s (bands at 12 k-points) on 16 vCPUs (AMD EPYC), summing to 85 s.", "HSE06 single point (8 atoms, 64 k-points, spin-polarised): 14 s on 16 vCPUs (AMD EPYC).", "r²SCAN single point with independent-particle optics (8 atoms, 392 k-points, 103 bands, k·p interpolation between the k-points, spin-polarised): 64 s on 4 vCPUs (AMD EPYC).", "r²SCAN single point with independent-particle optics (8 atoms, 392 k-points, 1 k-point for the optics, 40 empty bands, spin-polarised): 36 s on 4 vCPUs (AMD EPYC).", "Together these used 33 vCPU-minutes."]}}